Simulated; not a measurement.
{"formula": "Co2SiO4", "space_group": "Imma", "property": "band gap", "method": {"name": "HSE06, without phonons or spin–orbit coupling", "program": "dft", "known_error": "In our tests on 44 magnetic insulators of 3d metals, HSE06 missed the measured gap, mostly an edge of absorption, by 0.7 eV on average, and was usually too wide."}, "notes": ["Whether the gap is direct is judged in the zone of the magnetic cell, which is twice as large as the crystal's primitive cell and folds its bands.", "Excitations within a partly filled d shell can absorb light far below this gap.", "The remaining notes are on the crystal's structure and ground state.", "The measured crystal that matches it was made under high pressure, and may be only metastable at normal pressure.", "A real form can lie above another if it is made at high pressure or temperature. DFT can also misrank two forms, as r²SCAN puts rutile above anatase, and hcp Co above bcc.", "r²SCAN+U can choose the wrong magnetic order, or give one to a crystal that really has none."], "caution": "The crystal's structure or ground state is in some doubt; see the notes after the results.", "values": {"band_gap_eV": 3.84, "gap_type": "direct", "least_direct_gap_eV": 3.84, "sizes_of_the_largest_moments_within_atomic_spheres_μB": {"Co": 2.63}}, "measured": ["Measured on Co2SiO4 (olivine, Pnma): ordered moment 3.86 μB (single crystal, for Co, 2.5 K, Co1 site (0,0,0), total moment, single-crystal neutron diffraction).", "Measured on Co2SiO4 (olivine, Pnma): ordered moment 3.37 μB (single crystal, for Co, 2.5 K, Co2 site (x,1/4,z), total moment, single-crystal neutron diffraction).", "Measured on Co2SiO4 (Pnma): ordered moment 3.87 μB (single crystal, for Co, 2.5 K, Co1 (4a) site, neutron diffraction)."], "structure": {"cell": {"a": 5.762, "b": 11.542, "c": 8.33}, "sites": [["Co", "4a", 0, 0, 0], ["Co", "4e", 0, 0.25, 0.0274], ["Co", "8g", 0.25, 0.624, 0.25], ["Si", "8h", 0, 0.1214, 0.3837], ["O", "4e", 0, 0.25, 0.2854], ["O", "4e", 0, 0.25, 0.7813], ["O", "8h", 0, 0.014, 0.2562], ["O", "16j", 0.2353, 0.1229, 0.4934]], "relaxed_in": "r²SCAN+U (U = 2.3 eV on Co)", "starting_structure": "a measured one from the Crystallography Open Database"}, "ground_state": {"method": "r²SCAN+U", "program": "dft", "energy_above_hull_meV_per_atom": 23, "band_gap_eV": 2.73, "magnetic_order": "antiferromagnetic"}, "notes_on_the_results": {"notes": ["The remaining notes are on the crystal's structure and ground state.", "The crystal lies 23 meV per atom above another structure of this formula, one from the Materials Project in space group Pnma."]}, "run_times": {"this_property": ["HSE06 single point with band energies (56 atoms, 12 k-points, bands at 6 k-points, spin-polarised): 2.8 min on 32 vCPUs (AMD EPYC)."]}}